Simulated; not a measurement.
{"formula": "CsF2", "space_group": "I4/mmm", "property": "lattice thermal conductivity", "of": {"temperature_K": 600}, "method": {"name": "the phonons' Boltzmann equation with three-phonon, four-phonon and isotope scattering but none by spins, and wave-like tunnelling between branches, on forces from r²SCAN", "program": "The DFT code, phono3py 4.13 and FourPhonon 1.3, with our own scripts for the force constants", "known_error": "In our tests near 300 K, some in PBEsol, crystals that were too anharmonic for this method or had imaginary modes came out at 0.3 to 4 times the measured value."}, "notes": ["Wavevectors q are in the reciprocal axes of the conventional cell.", "The remaining notes are on the crystal's structure and ground state.", "Where the moments lie on non-metals, the gap in r²SCAN can be far narrower than a hybrid functional's.", "r²SCAN can choose the wrong magnetic order, or give one to a crystal that really has none."], "caution": "Some of these results are doubtful; see the notes after them.", "values": {"conductivity_W_per_m_K": null}, "structure": {"cell": {"a": 4.18, "c": 7.905}, "sites": [["Cs", "2a", 0, 0, 0], ["F", "4e", 0, 0, 0.3762]], "relaxed_in": "r²SCAN", "starting_structure": "a calculated one from the Alexandria database"}, "ground_state": {"method": "r²SCAN", "program": "dft", "energy_above_hull_meV_per_atom": 0, "magnetic_order": "antiferromagnetic"}, "notes_on_the_results": {"notes": ["The conductivity isn't settled, since in displacements as large as thermal motion's at 600 K the cubic forces are 75.9% of the harmonic ones, and we trust force constants of the lattice at rest only up to 30%. The fitted force constants give no imaginary phonon.", "Its phonons' widths are on average 66.1% of their frequencies, counting none as over 100%, where we trust this perturbation theory only up to 8%. Without four-phonon scattering, whose calculated rates are unsure once they are so high, the mean width would be 7.0%. The solution itself came to 0.48 W/(m K), as a mean over directions. That and the figures below may be far off, and count as no values. In our tests, crystals that were too anharmonic mostly came out at 0.4 to 0.9 times their measured conductivities, but CuI at 4 times. The force constants were fitted to the forces in 84 randomly displaced supercells, with Born charges found by perturbation theory with PBEsol, on the crystal as relaxed in that.", "By direction, the solution came to 0.44 W/(m K) in the plane of a and b, and 0.56 along c.", "The forces are those of the antiferromagnetic state that was calculated, at 0 K. Its spins then have less symmetry than the crystal, so the fit averages the force constants over their domains, and misses the harmonic forces by 3.2%. Heat that the spins carry is left out, and so is their scattering of phonons. That scattering would lower the lattice's part, above all where the spins are disordered. In our test at 300 K, MnF₂, MnO and MnTe, and NiO and Fe₂O₃ with a U, came out at 0.7 to 1.4 times their measured conductivities, but Cr₂O₃ at 3.4 times.", "The heat capacity is 1.77 MJ/(m³ K). In displacements as large as classical thermal motion's, the cubic forces are 76% of the harmonic ones. The strongest bonds set that figure, which says little of a loosely held atom. Over all the modes, most of which carry little heat, the phonons' widths are on average 66.1% of their frequencies, and would be 7.0% without four-phonon scattering. Four-phonon collisions make 53% of the scattering of those that carry the heat.", "Half of the heat is carried by phonons below 31 cm⁻¹, and nine tenths below 68, in a spectrum that reaches 432 and whose widest gap runs from 184 to 420. Half is carried by free paths of over 3.8 nm, in modes that hold 1.6% of the heat capacity. Half is carried by phonons that are faster than 1.6 km/s, and half by those that live longer than 2.1 ps. These medians follow whichever modes still carry the heat, so more scattering can raise them.", "By frequency, in steps of 10 cm⁻¹ from zero, the shares of the heat are 8, 20, 20, 19, 13, 8, 3 and 4%, with 5% above 80. By branch, counted from the lowest at each wavevector, the first 6 carry 37, 35, 25, 0, 0 and 0%, and the other 3 together 4%.", "These are the 8 modes with the largest shares of the heat on this mesh of 5,202 wavevectors, each with its number of equivalent wavevectors, its frequency, speed and lifetime, and their joint share: branch 3 at q = (1/17, 0, 1/9), ×8, 18 cm⁻¹, 2.9 km/s, 7.0 ps, 2.5%; branch 3 at q = (1/17, 0, 0), ×4, 14 cm⁻¹, 3.0 km/s, 9.7 ps, 2.1%; branch 1 at q = (0, 0, 1/9), ×2, 4 cm⁻¹, 0.92 km/s, 150 ps, 1.6%; branch 2 at q = (0, 0, 1/9), ×2, 4 cm⁻¹, 0.92 km/s, 150 ps, 1.6%; branch 2 at q = (2/17, 1/17, 1/9), ×16, 19 cm⁻¹, 2.5 km/s, 3.2 ps, 1.4%; branch 1 at q = (1/17, 1/17, 2/9), ×8, 13 cm⁻¹, 1.2 km/s, 24 ps, 1.2%; branch 2 at q = (1/17, 0, 2/9), ×8, 16 cm⁻¹, 2.4 km/s, 6.2 ps, 1.2%; branch 2 at q = (1/17, 0, 1/3), ×8, 19 cm⁻¹, 2.1 km/s, 8.0 ps, 1.1%. The modes nearest Γ also stand for the longer waves that the mesh misses, so their shares, and those of the lowest frequencies, depend on the mesh. The four-phonon rates are sampled at random, so the lifetime and share of a mode that is scattered mostly that way can be far off.", "It would be the same with one isotope of each element, and the same by relaxation times, which treat every collision as resisting the flow. Tunnelling between modes gives 30% of it, or 0.14 W/(m K), which is left out of the shares of the heat above. Our own correction for the longest sound waves, which phono3py's mesh samples poorly, gives 5% of the conductivity. In grains of 100 nm, whose walls scatter every phonon, it is 0.45 W/(m K), or 94% as much. That includes 0.14 W/(m K) of tunnelling, which was calculated again with the walls' scattering added to the modes' widths. Of the heat in those grains, tunnelling aside, half is carried below 33 cm⁻¹ and nine tenths below 70, and the lowest three branches carry 96%. With tunnelling, the conductivity within such a grain is 0.42 W/(m K) along a, 0.42 along b and 0.52 along c. Tunnelling isn't calculated again for the mean value with one isotope of each element, but is held at 0.14 W/(m K). No value is given without four-phonon scattering, since it came out over three times as high or unphysical, as can happen where a mode has almost no three-phonon decay on the mesh.", "By the fitted force constants, the lowest optical mode at Γ is 113 cm⁻¹, moving the atoms mostly perpendicular to c, with 78% of its kinetic energy on F and 22% on Cs; and the lowest mode of the waves that double the cell, at the zone-boundary point q = (0, 0, 1), is 28 cm⁻¹, moving the atoms mostly perpendicular to c, with 80% of its kinetic energy on Cs and 20% on F. Under 40 cm⁻¹ the fit can be off by tens of cm⁻¹, and can hide a weak instability. A mode can be low because its atoms are heavy, so these shares needn't show which atom is held most loosely.", "At 600 K its phonons are strongly damped. Heat then also shifts their frequencies, which is left out, and can change the value by a third or more.", "A separate calculation of its harmonic spectrum, by frozen waves, found no imaginary mode at its own wavevectors."]}, "run_times": {"this_property": ["Drawing of randomly displaced supercells: 1 s on 4 vCPUs (AMD EPYC).", "r²SCAN single point, 20 runs (spin-polarised): from 6 s to 19 s (both of those: 30 atoms, 2×2×2 k-mesh) on 16 vCPUs, summing to 4.0 min.", "r²SCAN single point, 68 runs (spin-polarised): from 13 s (18 atoms, 2×2×2 k-mesh) to 62 s (30 atoms, 6 k-points) on 4 vCPUs (Intel Xeon), summing to 36 min.", "PBEsol single point, 2 runs (6 atoms, spin-polarised): 9 s (64 k-points) and 23 s (324 k-points) on 4 vCPUs (Intel Xeon).", "PBEsol relaxation (6 atoms, 64 k-points, spin-polarised, 6 steps): 16 s on 4 vCPUs (Intel Xeon).", "PBEsol single point with band energies (6 atoms, 324 k-points, bands at 141 k-points, spin-polarised): 11 s on 16 vCPUs (Intel Xeon).", "PBEsol single point with band energies (6 atoms, 324 k-points, bands at 18 k-points, spin-polarised): 18 s on 4 vCPUs (Intel Xeon).", "PBEsol DFPT permittivity and Born charges with their ground state (6 atoms, 120 k-points, further k-points of its own for the field's response, spin-polarised): 15 s on 16 vCPUs (Intel Xeon).", "phono3py and FourPhonon, phonon Boltzmann transport with three-phonon scattering and randomly sampled four-phonon processes, after a fit of force constants to given forces (3 atoms, 5,202 three-phonon q-points): 5.0 min on 16 vCPUs (AMD EPYC).", "Together these used 5.0 vCPU-hours."]}}